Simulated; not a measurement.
{"formula": "Ti6GaSb2", "space_group": "P-62m", "property": "relaxed structure and formation energy", "method": {"name": "r²SCAN", "program": "dft", "known_error": "On compounds other than oxides and halides in our tests, it missed measured formation enthalpies by 0.06 eV per atom and volumes by 1.6% on average. Its competing phases and elements may have used any of our builds. Put on one zero, their energies agreed within 0.13 meV per atom in nine of ten, but about one magnetic run in fifty ended in another state."}, "notes": ["A learned potential took the relaxation's first steps, and DFT finished it. No distortion of lower symmetry was looked for, except any that an order of spins or orbitals brings, so the crystal may be unstable against one.", "The values with spin–orbit coupling rest on a further run, with no atom moved. All the others leave it out.", "The hull is built from a list of measured and predicted phases of these elements, in the same method. Most of those were relaxed by a learned potential and then loosely by DFT, which in a few left the potential's cell as it was.", "In our tests the cohesive energies of 22 transition metals missed by 0.4 eV per atom on average, and a compound carries its elements' errors in proportion.", "The states at the Fermi level are averaged over about 0.1 eV.", "A label such as Ti1 counts that element's sites, in the structure's order.", "The formation energy is relative to ω-Ti (lower in r²SCAN than its usual form), α-Ga and rhombohedral Sb.", "Our list of phases has no other structure of this formula, so none was compared."], "values": {"formation_energy_eV_per_atom": -0.533, "energy_above_hull_meV_per_atom": 16, "cohesive_energy_eV_per_atom": 4.54, "band_gap_eV": 0.0, "states_at_fermi_level_per_eV_per_atom": 0.47, "unenhanced_sommerfeld_coefficient_mJ_per_K2_per_mol_of_atoms": 1.1, "density_g_per_cm3": 6.13, "volume_Å3_per_atom": 18.07, "magnetic_order": "none", "formation_energy_with_spin_orbit_eV_per_atom": -0.532, "band_gap_with_spin_orbit_eV": 0.0, "states_at_fermi_level_with_spin_orbit_per_eV_per_atom": 0.47, "dimensions_of_bonding": 3, "is_polar": false, "nearest_neighbours_Å": {"Ti–Ga": 2.52, "Ti–Sb": 2.76}, "neighbours": {"Ti1": "1 Ga at 2.81 Å, 4 Sb at 2.87 Å and 6 Ti (4 at 3.08 and 2 at 3.19 Å)", "Ti2": "2 Ga at 2.52 Å, 2 Sb at 2.76 Å and 8 Ti (2 at 2.96, 4 at 3.08 and 2 at 3.19 Å)", "Ga": "9 Ti (6 at 2.52 and 3 at 2.81 Å) [tricapped trigonal prism]", "Sb": "9 Ti (3 at 2.76 and 6 at 2.87 Å)"}, "shortest_distances_of_other_pairs_Å": {"Ga–Ga": 3.72, "Sb–Sb": 3.72}, "lowest_mixture_of_other_formulas": [{"formula": "Ti5GaSb2", "space_group": "I4/mcm", "share_of_atoms": 0.889, "formation_energy_eV_per_atom": -0.617, "structure_is_from": "OQMD"}, {"formula": "Ti", "share_of_atoms": 0.111}], "energy_above_that_mixture_meV_per_atom": 16}, "structure": {"cell": {"a": 7.107, "c": 3.717}, "sites": [["Ti", "3f", 0.3954, 0, 0], ["Ti", "3g", 0.7595, 0, 0.5], ["Ga", "1a", 0, 0, 0], ["Sb", "2d", "1/3", "2/3", 0.5]], "relaxed_in": "r²SCAN", "before_relaxation": {"source": "a calculated one from the Open Quantum Materials Database", "space_group": "P-62m", "cell": {"a": 7.142, "c": 3.692}, "sites": [["Ti", "3f", 0.395, 0, 0], ["Ti", "3g", 0.7577, 0, 0.5], ["Ga", "1a", 0, 0, 0], ["Sb", "2d", "1/3", "2/3", 0.5]]}}, "notes_on_the_results": {"notes": ["The relaxed crystal is itself among the listed phases, one from OQMD.", "No lower state came from starting with parallel or opposed spins."]}, "run_times": {"relaxation_and_ground_state": ["The learned potential PET-MAD, first guess at the structure, which DFT may not use (9 atoms): 8 s on 4 vCPUs (Intel Xeon).", "r²SCAN single point, 9 runs: from 10 s (9 atoms, 250 k-points, light settings) to 37 s (18 atoms, 5×5×5 k-mesh, spin-polarised, light settings) on 4 vCPUs (AMD EPYC), summing to 3.0 min.", "r²SCAN single point, 3 runs (18 atoms, spin-polarised, light settings): from 19 s (5×5×5 k-mesh) to 42 s (180 k-points) on 16 vCPUs (AMD EPYC), summing to 90 s.", "r²SCAN relaxation (9 atoms, 270 k-points, 6 steps): 28 s on 4 vCPUs (AMD EPYC).", "r²SCAN single point with band energies (9 atoms, 396 k-points, bands at 148 k-points): 10 s on 16 vCPUs (AMD EPYC).", "r²SCAN single point with density of states (9 atoms, 128 k-points, 1,024-point k-mesh for the density of states): 18 s on 4 vCPUs (AMD EPYC).", "r²SCAN+SOC single point with density of states (9 atoms, 128 k-points, 1,024-point k-mesh for the density of states): 21 s on 16 vCPUs (AMD EPYC).", "Together these used 48 vCPU-minutes."]}}